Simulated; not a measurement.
{"material": "amorphous Sn₃₉Zn₃₀In₁₆Ge₁₅ oxide", "family": "amorphous oxide semiconductors", "design": {"base": "Sn", "second": "Zn", "second_percent": 30, "third": "Ge", "third_percent": 15, "fourth": "In", "fourth_percent": 16}, "nominal_atomic_percent": {"Ge": 5.73, "In": 6.11, "O": 61.83, "Sn": 14.89, "Zn": 11.45}, "method": "One cell of this glass, which learned potentials quenched from the melt and DFT then relaxed. One cell's values scatter about the glass's. Springs kept the hot anions from pairing. So fast a quench leaves more disorder than a real glass has, and the composition may really crystallise or unmix. VASP then calculated the cells in r²SCAN+rVV10 at one k-point, without spin. A cell counts as relaxed if no force is over 0.15 eV/Å. A learned potential proposes how the ions follow a strain or a field, and directions in which it slides are pinned. That can leave one cell's modulus a fifth too high. The moduli are Voigt's averages, an upper bound. Neighbours are counted within 1.32 times the cation's usual distance to its three nearest anions, and their means are over the cations. The mean bond length averages each kind of bond's median. The formation energy is from the elements' crystals and molecules, whose runs had their own cutoff and k-meshes, with no correction. The electrons' responses are plain r²SCAN's. ε∞ is from our DFT code, by perturbation theory on a 3×3×3 mesh, with the cells as VASP had relaxed them. The ions' part of κ is VASP's, with Born charges from a finite field at one k-point. The spectrum is VASP's, of independent electrons on a 3×3×3 mesh, with the empty bands raised by HSE06's shift. Tauc's line is fitted where α is 30,000 to 200,000 per cm, and no gap is given where it ends well below the cells' lowest transitions. The index is at 633 nm, from our DFT code's ε∞, with that spectrum's dispersion.", "check_against_measurements": {"summary": "Against measurements on dense films and bulk glasses of oxides and oxynitrides, this method's mean error, and its root-mean-square error in a change, were: density 1% low and 5% (45 cases); Young's modulus 18% low and 21% (29 cases); index 1% high and 3% (34 cases); dielectric constant κ 3% low and 37% (76 cases); Tauc gap 13% low and 23% (31 cases, and 1 with no value). Over amorphous materials of all sorts, they were 1% high and 2% for 50 bond lengths, and 1% high and 13% for 53 coordination numbers. No formation energy or thermal conductivity was compared. Those cases had ε∞ from VASP's finite field at one k-point, so the index and κ with our DFT code's ε∞ haven't been compared with measurements.", "properties": {"density": {"bar": "met", "least_change_taken_as_resolved": "12%"}, "Young's modulus": {"bar": "missed, with an error in a change of 21% (23% among films), against a bar of 11% and 64% for predicting no change", "least_change_taken_as_resolved": "26%"}, "refractive index": {"bar": "missed, with an error in a change of 4.1% among films, against a bar of 3.5% and 19% for predicting no change", "least_change_taken_as_resolved": "7%"}, "dielectric constant κ": {"bar": "missed, with an error in a change of 37% (45% among films), against a bar of 15% and 90% for predicting no change", "least_change_taken_as_resolved": "57%"}, "mean bond length": {"bar": "missed, with an error in a change of 2.7% among films, against a bar of 2% and 22% for predicting no change", "least_change_taken_as_resolved": "4%"}, "mean coordination number": {"bar": "missed, with an error in a change of 13% (15% among films), against a bar of 10% and 69% for predicting no change", "least_change_taken_as_resolved": "17%"}}}, "atoms_in_the_cell": {"Ge": 6, "In": 6, "O": 62, "Sn": 15, "Zn": 11}, "density_g_per_cm3": 6.172, "youngs_modulus_gpa": 102.702, "mean_coordination": 5.105, "mean_bond_length_angstrom": 2.034, "formation_energy_ev_per_atom": -1.712, "static_dielectric_constant": 14.818, "refractive_index": 2.097, "bulk_modulus_gpa": 84.373, "shear_modulus_gpa": 39.588, "electronic_dielectric_constant": 4.189, "hse06_gap_between_levels_at_gamma_ev": 2.382, "failures": [], "structure_from_the_learned_potential": {"cubic_cell_side_angstrom": 10.77, "positions_angstrom": {"Ge": [[6.241, 9.827, 8.996], [0.786, 10.001, 8.15], [7.805, 10.742, 4.092], [3.749, 2.83, 0.787], [6.873, 5.085, 3.514], [5.815, 5.738, 7.395]], "In": [[5.597, 0.449, 6.328], [4.668, 9.409, 3.564], [8.925, 7.653, 9.836], [5.884, 2.596, 8.671], [9.806, 2.784, 3.108], [6.162, 0.343, 1.217]], "O": [[6.114, 8.813, 2.096], [10.512, 6.634, 0.031], [4.044, 5.949, 6.967], [0.281, 4.622, 3.25], [2.203, 3.369, 1.459], [7.141, 9.865, 5.501], [5.909, 2.24, 5.315], [6.821, 3.625, 10.149], [3.372, 1.567, 10.427], [0.081, 1.662, 1.451], [6.618, 4.485, 1.904], [6.693, 4.186, 7.248], [5.719, 6.13, 9.064], [2.379, 4.522, 5.355], [4.242, 10.243, 1.225], [9.557, 4.263, 9.401], [1.376, 3.224, 9.148], [9.953, 7.438, 2.632], [0.935, 5.659, 7.444], [9.662, 5.438, 5.687], [3.238, 1.996, 3.801], [5.547, 4.905, 4.608], [4.567, 1.093, 8.022], [1.572, 0.331, 9.239], [0.073, 8.738, 9.173], [2.443, 6.124, 9.975], [1.29, 7.34, 4.535], [0.684, 2.148, 4.321], [2.67, 9.861, 3.153], [8.058, 3.884, 4.095], [0.512, 10.077, 4.404], [2.946, 8.892, 10.099], [9.617, 1.164, 9.961], [1.845, 9.072, 7.079], [9.489, 3.867, 1.228], [4.194, 7.816, 4.873], [8.728, 9.8, 2.955], [5.421, 9.36, 7.51], [6.048, 8.574, 10.137], [1.892, 1.325, 6.58], [3.939, 10.441, 5.346], [4.269, 4.313, 0.047], [5.125, 2.199, 1.698], [0.66, 9.677, 1.111], [7.726, 6.633, 0.531], [6.448, 0.561, 9.881], [8.055, 1.262, 1.597], [10.284, 0.035, 7.232], [6.153, 0.315, 3.431], [7.552, 6.708, 3.543], [4.821, 6.596, 1.134], [2.123, 7.448, 1.588], [8.694, 1.405, 4.61], [3.289, 5.148, 3.026], [9.391, 8.321, 5.608], [7.292, 1.481, 7.407], [3.818, 3.518, 8.148], [8.6, 9.243, 0.433], [6.507, 6.914, 6.308], [7.935, 9.45, 8.399], [9.483, 3.071, 6.819], [8.697, 6.762, 8.017]], "Sn": [[1.062, 8.612, 2.932], [9.687, 0.081, 0.974], [6.088, 5.384, 0.104], [7.697, 2.893, 5.885], [2.039, 3.601, 3.512], [9.773, 5.023, 7.628], [7.987, 8.04, 2.016], [10.581, 2.914, 10.463], [2.567, 5.021, 8.353], [7.836, 8.274, 6.744], [1.328, 7.762, 10.491], [2.728, 1.796, 8.413], [4.492, 8.4, 0.533], [3.804, 5.888, 4.82], [2.153, 0.508, 4.628]], "Zn": [[8.771, 0.653, 8.316], [3.717, 8.786, 6.549], [5.147, 2.199, 3.617], [10.341, 5.649, 1.681], [7.698, 3.048, 0.945], [0.476, 8.652, 5.774], [3.062, 5.623, 1.149], [0.767, 5.6, 5.268], [2.444, 10.657, 0.331], [9.351, 6.803, 4.421], [0.01, 1.772, 6.234]]}}, "structure_relaxed_by_dft": {"cubic_cell_side_angstrom": 10.749, "positions_angstrom": {"Ge": [[6.221, 9.818, 8.987], [0.777, 9.986, 8.124], [7.808, 10.727, 4.091], [3.753, 2.828, 0.769], [6.815, 5.086, 3.511], [5.789, 5.744, 7.357]], "In": [[5.586, 0.457, 6.31], [4.664, 9.406, 3.56], [8.916, 7.647, 9.815], [5.864, 2.599, 8.666], [9.764, 2.767, 3.107], [6.16, 0.326, 1.22]], "O": [[6.121, 8.817, 2.102], [10.498, 6.636, 0.051], [4.007, 5.971, 6.949], [0.271, 4.602, 3.253], [2.19, 3.367, 1.426], [7.145, 9.847, 5.498], [5.89, 2.257, 5.307], [6.834, 3.637, 10.114], [3.38, 1.56, 10.391], [0.117, 1.645, 1.458], [6.589, 4.486, 1.893], [6.681, 4.195, 7.238], [5.701, 6.148, 9.032], [2.366, 4.48, 5.332], [4.23, 10.231, 1.23], [9.565, 4.264, 9.411], [1.393, 3.222, 9.137], [9.947, 7.417, 2.652], [0.929, 5.641, 7.42], [9.612, 5.402, 5.68], [3.234, 1.977, 3.765], [5.491, 4.923, 4.614], [4.56, 1.074, 8.012], [1.553, 0.343, 9.22], [0.064, 8.718, 9.146], [2.431, 6.126, 9.956], [1.379, 7.271, 4.529], [0.676, 2.119, 4.301], [2.663, 9.848, 3.139], [8.013, 3.888, 4.089], [0.518, 10.013, 4.417], [2.938, 8.888, 10.054], [9.61, 1.169, 9.954], [1.855, 9.042, 7.075], [9.469, 3.845, 1.237], [4.205, 7.811, 4.851], [8.74, 9.786, 2.954], [5.421, 9.333, 7.491], [6.019, 8.582, 10.148], [1.879, 1.303, 6.568], [3.929, 10.424, 5.338], [4.27, 4.307, 0.005], [5.132, 2.199, 1.683], [0.663, 9.641, 1.103], [7.724, 6.626, 0.528], [6.446, 0.582, 9.871], [8.055, 1.263, 1.621], [10.241, 0.024, 7.209], [6.153, 0.326, 3.436], [7.518, 6.706, 3.53], [4.822, 6.582, 1.132], [2.17, 7.461, 1.58], [8.687, 1.419, 4.617], [3.278, 5.128, 2.998], [9.393, 8.283, 5.611], [7.269, 1.486, 7.393], [3.816, 3.513, 8.094], [8.583, 9.235, 0.432], [6.511, 6.906, 6.273], [7.921, 9.433, 8.403], [9.466, 3.061, 6.824], [8.672, 6.744, 8.007]], "Sn": [[1.072, 8.577, 2.938], [9.677, 0.082, 0.978], [6.09, 5.391, 0.086], [7.678, 2.913, 5.887], [2.031, 3.574, 3.486], [9.748, 5.011, 7.629], [7.98, 8.032, 2.012], [10.587, 2.909, 10.46], [2.563, 5.011, 8.342], [7.827, 8.267, 6.741], [1.322, 7.77, 10.477], [2.725, 1.79, 8.383], [4.448, 8.38, 0.543], [3.731, 5.904, 4.794], [2.144, 0.5, 4.618]], "Zn": [[8.746, 0.665, 8.316], [3.726, 8.754, 6.548], [5.147, 2.208, 3.604], [10.293, 5.626, 1.679], [7.661, 3.039, 0.953], [0.504, 8.557, 5.781], [3.053, 5.602, 1.126], [0.73, 5.536, 5.237], [2.434, 10.652, 0.331], [9.29, 6.768, 4.42], [10.731, 1.738, 6.2]]}}, "run_times": ["r²SCAN response to a field in our DFT code, 4 runs (99 to 102 atoms): 27 to 35 s each on one H100."]}